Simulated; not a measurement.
{"formula": "Ni(VO)2(PO4)2", "space_group": "P2_1/c", "property": "phonon spectrum", "method": {"name": "harmonic phonons by finite displacements in r²SCAN+U", "program": "The DFT code for the forces and phonopy 4.13 for the interpolation, with our own scripts for the force constants and sums", "known_error": "In our tests of r²SCAN on magnetic insulators, mostly with a U, the highest optical frequency at Γ, without any longitudinal shift, was typically 1% from the measured one and at worst 35% (17 crystals), and the entropy, which lacks the spins' part, up to 22% too low (4)."}, "notes": ["The force constants are from frozen waves at 8 distinct wavevectors, on a superlattice that is at least 14 Å across.", "The LO–TO splitting is from Born charges and ε∞ found by perturbation theory with PBEsol+U, on the crystal as relaxed in PBEsol+U, with a U of 6.2 eV on Ni and 2.4 eV on V, so the longitudinal modes and the highest frequency are less sure than the rest.", "The optical frequencies at Γ are without the shift of the longitudinal modes.", "The sums over the modes are given whether or not the crystal survives to each temperature, and leave out anharmonicity, thermal expansion and the spins' part.", "An instability between the calculated wavevectors could be missed, as could a weak one to a uniform strain.", "The Debye temperature is that of a Debye spectrum with the same mean frequency, and can lie far from the usual one, which rests on the sound waves.", "The dispersion's lines are in the reciprocal axes of the conventional cell, and run from Γ up to the wave that doubles the primitive cell. A point with * is interpolated, which is least sure for the lowest branches, and can make a real mode imaginary. At ζ = 0 the longitudinal modes have their shift for that direction.", "Wavevectors q are in the reciprocal axes of the conventional cell.", "The remaining notes are on the crystal's structure and ground state.", "In our tests on oxides, the gap in r²SCAN with a U missed measured ones by 0.5 eV on average, and was about as often too wide as too narrow.", "r²SCAN+U can choose the wrong magnetic order, or give one to a crystal that really has none."], "structure": {"cell": {"a": 7.278, "b": 7.261, "c": 7.362, "beta": 120.01}, "sites": [["Ni", "2a", 0, 0, 0], ["V", "4e", 0.2596, 0.2226, 0.4589], ["P", "4e", 0.252, 0.6244, 0.2502], ["O", "4e", 0.0552, 0.7478, 0.6469], ["O", "4e", 0.2247, 0.0018, 0.9056], ["O", "4e", 0.231, 0.1576, 0.2307], ["O", "4e", 0.2651, 0.5081, 0.0861], ["O", "4e", 0.4429, 0.7493, 0.8626]], "relaxed_in": "r²SCAN+U (U = 2.4 eV on Ni and 1 eV on V)", "starting_structure": "a calculated one from the Materials Project"}, "values": {"has_imaginary_modes": false, "highest_frequency_cm-1": 1221, "optical_frequencies_at_gamma_cm-1": [97, 123, 127, 143, 144, 153, 154, 154, 157, 176, 191, 192, 193, 196, 207, 218, 219, 225, 232, 233, 233, 257, 259, 265, 266, 268, 284, 284, 293, 303, 309, 318, 318, 319, 320, 338, 346, 348, 360, 363, 364, 371, 378, 385, 386, 400, 412, 419, 419, 420, 446, 456, 463, 474, 490, 527, 560, 563, 570, 604, 608, 619, 620, 621, 627, 631, 644, 798, 803, 896, 896, 949, 953, 970, 972, 989, 1012, 1027, 1036, 1064, 1068, 1069, 1076, 1089, 1141, 1150, 1167], "highest_longitudinal_frequency_at_gamma_cm-1": 1220, "frequencies_at_zone_boundary_cm-1": {"q = (1/2, 0, 0)": [74, 83, 109, 111, 122, 134, 147, 151, 153, 159, 163, 171, 171, 175, 189, 191, 198, 209, 211, 214, 220, 228, 239, 247, 249, 250, 265, 267, 275, 278, 280, 283, 296, 303, 303, 318, 325, 328, 333, 342, 347, 356, 361, 374, 375, 394, 394, 400, 407, 408, 416, 418, 434, 438, 468, 470, 475, 479, 543, 547, 567, 568, 610, 613, 618, 619, 625, 635, 637, 638, 802, 811, 896, 905, 948, 955, 969, 986, 997, 1015, 1028, 1043, 1065, 1073, 1073, 1088, 1114, 1134, 1158, 1219], "q = (1/2, 1/2, 0)": [79, 79, 105, 105, 118, 118, 132, 132, 149, 149, 153, 153, 169, 169, 197, 197, 206, 206, 226, 226, 235, 235, 242, 242, 253, 253, 276, 276, 280, 280, 291, 291, 303, 303, 305, 305, 326, 326, 331, 331, 334, 334, 365, 365, 377, 377, 386, 386, 411, 411, 426, 426, 441, 441, 476, 476, 484, 484, 540, 540, 568, 568, 598, 598, 619, 619, 633, 633, 646, 646, 805, 805, 904, 904, 966, 966, 973, 973, 994, 994, 1028, 1028, 1070, 1070, 1078, 1078, 1121, 1121, 1195, 1195], "q = (1/2, 1/2, 1/2)": [79, 79, 103, 103, 122, 122, 134, 134, 137, 137, 155, 155, 188, 188, 188, 188, 199, 199, 225, 225, 225, 225, 243, 243, 256, 256, 264, 264, 268, 268, 280, 280, 311, 311, 317, 317, 330, 330, 339, 339, 352, 352, 366, 366, 375, 375, 391, 391, 395, 395, 421, 421, 432, 432, 471, 471, 479, 479, 540, 540, 575, 575, 614, 614, 618, 618, 636, 636, 638, 638, 860, 860, 869, 869, 964, 964, 967, 967, 1007, 1007, 1016, 1016, 1072, 1072, 1077, 1077, 1123, 1123, 1188, 1188], "q = (0, 0, 1/2)": [87, 87, 104, 104, 126, 126, 137, 137, 145, 145, 155, 155, 184, 184, 192, 192, 210, 210, 212, 212, 225, 225, 235, 235, 251, 251, 254, 254, 273, 273, 297, 297, 302, 302, 323, 323, 330, 330, 337, 337, 342, 342, 354, 354, 385, 385, 395, 395, 406, 406, 420, 420, 449, 449, 464, 464, 485, 485, 546, 546, 564, 564, 599, 599, 606, 606, 635, 635, 645, 645, 858, 858, 887, 887, 950, 950, 975, 975, 1014, 1014, 1044, 1044, 1068, 1068, 1073, 1073, 1117, 1117, 1188, 1188], "q = (0, 1/2, 0)": [90, 90, 98, 98, 118, 118, 136, 136, 145, 145, 170, 170, 177, 177, 184, 184, 202, 202, 210, 210, 226, 226, 243, 243, 252, 252, 259, 259, 272, 272, 287, 287, 304, 304, 311, 311, 328, 328, 348, 348, 355, 355, 368, 368, 381, 381, 386, 386, 405, 405, 425, 425, 441, 441, 473, 473, 490, 490, 540, 540, 565, 565, 603, 603, 621, 621, 633, 633, 641, 641, 801, 801, 898, 898, 960, 960, 979, 979, 1002, 1002, 1023, 1023, 1072, 1072, 1082, 1082, 1140, 1140, 1176, 1176], "q = (1/2, 0, 1/2)": [93, 93, 110, 110, 123, 123, 142, 142, 157, 157, 172, 172, 181, 181, 192, 192, 198, 198, 206, 206, 217, 217, 232, 232, 242, 242, 259, 259, 269, 269, 294, 294, 299, 299, 309, 309, 338, 338, 353, 353, 358, 358, 364, 364, 374, 374, 391, 391, 397, 397, 421, 421, 442, 442, 466, 466, 488, 488, 542, 542, 564, 564, 606, 606, 615, 615, 630, 630, 641, 641, 860, 860, 870, 870, 952, 952, 981, 981, 1015, 1015, 1023, 1023, 1068, 1068, 1081, 1081, 1147, 1147, 1162, 1162], "q = (0, 1/2, 1/2)": [101, 101, 126, 126, 130, 130, 143, 143, 156, 156, 171, 171, 179, 179, 188, 188, 193, 193, 194, 194, 213, 213, 238, 238, 254, 254, 261, 261, 272, 272, 288, 288, 307, 307, 313, 313, 324, 324, 333, 333, 361, 361, 369, 369, 372, 372, 393, 393, 400, 400, 418, 418, 440, 440, 473, 473, 481, 481, 552, 552, 558, 558, 611, 611, 622, 622, 633, 633, 634, 634, 865, 865, 875, 875, 964, 964, 967, 967, 1004, 1004, 1023, 1023, 1072, 1072, 1078, 1078, 1153, 1153, 1161, 1161]}, "dispersion_cm-1": {"(ζ, 0, 0)": {"ζ = 0": [0, 0, 0, 97, 123, 127, 143, 144, 153, 153, 154, 157, 176, 191, 192, 193, 196, 207, 218, 219, 225, 232, 233, 233, 257, 259, 265, 266, 268, 284, 284, 293, 304, 309, 318, 319, 319, 321, 338, 347, 348, 360, 363, 366, 378, 385, 386, 388, 401, 412, 419, 419, 446, 456, 463, 471, 474, 519, 527, 560, 563, 570, 607, 608, 619, 620, 621, 628, 631, 644, 803, 809, 896, 896, 949, 953, 972, 972, 1012, 1027, 1036, 1037, 1064, 1068, 1076, 1089, 1123, 1141, 1150, 1213], "ζ = 1/4*": [47, 59, 96, 102, 123, 134, 139, 149, 150, 155, 161, 172, 173, 180, 190, 192, 205, 209, 212, 224, 225, 231, 233, 238, 239, 250, 257, 263, 277, 279, 286, 294, 297, 300, 308, 312, 330, 335, 337, 340, 346, 356, 363, 370, 373, 386, 390, 395, 395, 410, 414, 430, 436, 458, 469, 471, 478, 491, 541, 551, 562, 570, 606, 613, 618, 620, 629, 630, 631, 640, 802, 810, 895, 901, 948, 954, 971, 978, 1011, 1012, 1031, 1041, 1066, 1070, 1075, 1088, 1124, 1130, 1158, 1216], "ζ = 1/2": [74, 83, 109, 111, 122, 134, 147, 151, 153, 159, 163, 171, 171, 175, 189, 191, 198, 209, 211, 214, 220, 228, 239, 247, 249, 250, 265, 267, 275, 278, 280, 283, 296, 303, 303, 318, 325, 328, 333, 342, 347, 356, 361, 374, 375, 394, 394, 400, 407, 408, 416, 418, 434, 438, 468, 470, 475, 479, 543, 547, 567, 568, 610, 613, 618, 619, 625, 635, 637, 638, 802, 811, 896, 905, 948, 955, 969, 986, 997, 1015, 1028, 1043, 1065, 1073, 1073, 1088, 1114, 1134, 1158, 1219]}, "(0, ζ, 0)": {"ζ = 0": [0, 0, 0, 97, 123, 127, 143, 144, 153, 153, 155, 157, 176, 191, 192, 193, 196, 207, 218, 220, 225, 232, 233, 233, 257, 259, 266, 266, 268, 284, 284, 293, 303, 309, 319, 319, 320, 329, 338, 346, 348, 360, 364, 364, 371, 378, 385, 388, 401, 412, 419, 420, 438, 456, 458, 474, 490, 503, 535, 560, 563, 570, 604, 608, 619, 620, 621, 627, 634, 644, 798, 803, 896, 899, 949, 970, 972, 983, 989, 1012, 1027, 1036, 1068, 1069, 1076, 1089, 1129, 1150, 1167, 1182], "ζ = 1/4*": [51, 52, 72, 113, 116, 127, 135, 138, 146, 157, 158, 160, 165, 185, 195, 196, 203, 210, 212, 218, 220, 231, 231, 238, 251, 261, 262, 264, 272, 282, 285, 286, 300, 306, 312, 316, 318, 335, 339, 348, 357, 362, 366, 368, 369, 381, 381, 390, 400, 414, 414, 428, 438, 449, 464, 474, 488, 500, 535, 551, 564, 568, 603, 605, 617, 621, 627, 635, 637, 642, 799, 802, 897, 899, 952, 968, 973, 982, 993, 1009, 1024, 1029, 1070, 1070, 1079, 1085, 1134, 1147, 1171, 1180], "ζ = 1/2": [90, 90, 98, 98, 118, 118, 136, 136, 145, 145, 170, 170, 177, 177, 184, 184, 202, 202, 210, 210, 226, 226, 243, 243, 252, 252, 259, 259, 272, 272, 287, 287, 304, 304, 311, 311, 328, 328, 348, 348, 355, 355, 368, 368, 381, 381, 386, 386, 405, 405, 425, 425, 441, 441, 473, 473, 490, 490, 540, 540, 565, 565, 603, 603, 621, 621, 633, 633, 641, 641, 801, 801, 898, 898, 960, 960, 979, 979, 1002, 1002, 1023, 1023, 1072, 1072, 1082, 1082, 1140, 1140, 1176, 1176]}, "(0, 0, ζ)": {"ζ = 0": [0, 0, 0, 97, 123, 127, 143, 144, 153, 153, 154, 157, 180, 191, 192, 196, 197, 207, 218, 219, 230, 233, 233, 234, 257, 259, 265, 266, 269, 284, 284, 293, 304, 309, 318, 319, 319, 322, 338, 347, 348, 360, 363, 369, 378, 385, 386, 388, 401, 412, 419, 419, 446, 446, 456, 463, 474, 490, 527, 560, 563, 570, 605, 608, 619, 620, 621, 627, 631, 644, 803, 889, 896, 896, 949, 953, 972, 975, 1012, 1027, 1036, 1059, 1064, 1068, 1071, 1076, 1089, 1141, 1150, 1211], "ζ = 1/4*": [52, 55, 81, 98, 124, 128, 130, 146, 148, 150, 156, 168, 173, 181, 188, 200, 205, 214, 215, 216, 229, 229, 231, 238, 246, 253, 262, 268, 271, 280, 286, 292, 298, 308, 317, 318, 322, 337, 339, 343, 345, 355, 357, 366, 375, 385, 390, 392, 396, 414, 419, 420, 447, 449, 460, 465, 478, 490, 533, 555, 562, 569, 599, 604, 611, 615, 626, 635, 636, 647, 822, 885, 887, 892, 949, 952, 973, 975, 1011, 1021, 1039, 1052, 1066, 1068, 1072, 1076, 1100, 1132, 1165, 1205], "ζ = 1/2": [87, 87, 104, 104, 126, 126, 137, 137, 145, 145, 155, 155, 184, 184, 192, 192, 210, 210, 212, 212, 225, 225, 235, 235, 251, 251, 254, 254, 273, 273, 297, 297, 302, 302, 323, 323, 330, 330, 337, 337, 342, 342, 354, 354, 385, 385, 395, 395, 406, 406, 420, 420, 449, 449, 464, 464, 485, 485, 546, 546, 564, 564, 599, 599, 606, 606, 635, 635, 645, 645, 858, 858, 887, 887, 950, 950, 975, 975, 1014, 1014, 1044, 1044, 1068, 1068, 1073, 1073, 1117, 1117, 1188, 1188]}}, "density_of_states": {"bin_width_cm-1": 100, "percent_of_modes": [3, 16, 18, 17, 11, 5, 9, 0, 4, 5, 8, 4, 0]}, "mean_frequency_cm-1": 485, "mean_frequency_by_element_cm-1": {"Ni": 222, "V": 348, "P": 646, "O": 506}, "debye_temperature_of_the_mean_frequency_K": 930, "widest_gap_cm-1": 149, "branch_groups": [{"branches": 58, "range_cm-1": [0, 520], "kinetic_energy_percent": {"O": 65, "V": 18, "Ni": 10}}, {"branches": 4, "range_cm-1": [527, 576], "kinetic_energy_percent": {"O": 63, "P": 31}}, {"branches": 8, "range_cm-1": [596, 649], "kinetic_energy_percent": {"O": 66, "P": 27}}, {"branches": 4, "range_cm-1": [798, 906], "kinetic_energy_percent": {"O": 75, "V": 20}}, {"branches": 16, "range_cm-1": [948, 1221], "kinetic_energy_percent": {"O": 72, "P": 27}}], "zero_point_energy_meV_per_atom": 90.2, "vibrational_free_energy_meV_per_atom": {"50 K": 90, "100 K": 89, "200 K": 83, "298 K": 70, "600 K": 0, "1000 K": -145}, "vibrational_entropy_J_per_K_mol_atoms": {"50 K": 0.6, "100 K": 3.1, "200 K": 9.4, "298 K": 15.2, "600 K": 28.7, "1000 K": 40.3}, "isochoric_heat_capacity_J_per_K_mol_atoms": {"50 K": 1.7, "100 K": 5.9, "200 K": 12.6, "298 K": 16.4, "600 K": 21.7, "1000 K": 23.6}, "isochoric_specific_heat_at_298_K_J_per_g_K": 0.644, "mean_on_site_force_constant_N_per_m": {"Ni": 205, "V": 494, "P": 981, "O": 339}, "rms_displacement_along_one_axis_at_298_K_Å": {"Ni": 0.071, "V": 0.062, "P": 0.061, "O": 0.088}, "rms_displacement_along_one_axis_at_0_K_Å": {"Ni": 0.04, "V": 0.037, "P": 0.038, "O": 0.057}, "rms_displacement_by_axis_at_298_K_Å": {"Ni": {"a": 0.07, "b": 0.066, "c": 0.074}, "V": {"a": 0.061, "b": 0.062, "c": 0.066}, "P": {"a": 0.059, "b": 0.058, "c": 0.066}, "O": {"a": 0.089, "b": 0.083, "c": 0.091}}}, "ground_state": {"method": "r²SCAN+U", "program": "dft", "energy_above_hull_meV_per_atom": 0, "magnetic_order": "antiferromagnetic"}, "notes_on_the_results": {"notes": ["The zone's boundary is listed only where a wave doubles the cell. The softest mode there has 39% of its kinetic energy on O, 25% on V, 22% on Ni and 13% on P, and moves the atoms mostly along c.", "The forces are those of its calculated antiferromagnetic order at 0 K."]}, "run_times": {"this_property": ["r²SCAN+U single point, 215 runs (spin-polarised): from 87 s (60 atoms, 64 k-points) to 11 min (120 atoms, 32 k-points) on 16 vCPUs, summing to 14 h.", "PBEsol+U single point, 3 runs (60 atoms, spin-polarised): from 14 s (18 k-points) to 28 s (60 k-points) on 16 vCPUs (AMD EPYC), summing to 57 s.", "PBEsol+U search for the lowest filling of the orbitals (60 atoms, 4 k-points, spin-polarised, light settings): 2.0 min on 4 vCPUs (AMD EPYC).", "PBEsol+U relaxation (60 atoms, 18 k-points, spin-polarised, 7 steps): 32 s on 16 vCPUs (AMD EPYC).", "PBEsol+U single point with band energies, 3 runs (60 atoms, 60 k-points, spin-polarised): from 77 s (bands at 51 k-points) to 1.9 min (bands at 68 k-points) on 16 vCPUs (AMD EPYC), summing to 4.7 min.", "PBEsol+U DFPT permittivity and Born charges with their ground state (60 atoms, 24 k-points, 32-point k-mesh for the field's response in a reduced basis, spin-polarised): 15 min on 32 vCPUs (AMD EPYC).", "phonopy, phonon spectrum and thermal properties from given force constants (30 atoms): 12 s on 4 vCPUs (AMD EPYC).", "phonopy, phonon density of states from given force constants (30 atoms): 6 s on 4 vCPUs (AMD EPYC).", "phonopy, phonon dispersion from given force constants (30 atoms): 2 s on 4 vCPUs (AMD EPYC).", "Together these used 233 vCPU-hours."]}}